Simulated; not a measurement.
{"formula": "Ba2SnOF6", "space_group": "Cc", "property": "Seebeck coefficient against doping and temperature", "of": {"carriers": "holes"}, "method": {"name": "Boltzmann equation at a constant relaxation time, on HSE06's bands with spin–orbit coupling, as our own script fitted them to its levels and r²SCAN's", "program": "The DFT code and BoltzTraP2 26.3.1", "known_error": "In our only tests with gaps over 1 eV in r²SCAN, on three oxides and TiCoSb, whose gaps reach 2.2 eV, it fell short of all 14 measured coefficients, typically by a third."}, "notes": ["BoltzTraP2 interpolated the bands from 117 k-points that symmetry leaves distinct, and misses further points near the edges by about 1 meV.", "Each mass is that of one parabolic band with as many holes and the same conductivity or Seebeck coefficient.", "The values without an axis are for grains of all orientations side by side. In so low a symmetry the axes are the conductivity's principal ones, which are found anew at each doping and temperature.", "While one sign of carrier conducts, the coefficient depends on how the relaxation time changes with energy, and not on its length. The second set of values has scattering in proportion to the density of states, which in doped crystals missed measurements by more, nearly always falling short, and sometimes had the wrong sign.", "The highest power factor is sought among the dopings of 10¹⁷ to 10²¹ per cm³ that give the coefficient the carriers' own sign, and leave the Fermi level within 0.5 eV of the gap.", "Doping only moves the Fermi level in the static crystal's bands, which is crude at 10²¹ per cm³. Phonon drag and polarons are left out, and whether the crystal can be so doped or so heated isn't calculated.", "The remaining notes are on the crystal's structure and ground state.", "The gap of a halide in r²SCAN is typically 25 to 35% too narrow, by our tests."], "caution": "Some of these results are doubtful; see the notes after them.", "structure": {"cell": {"a": 11.584, "b": 9.526, "c": 7.206, "beta": 126.39}, "sites": [["Ba", "4a", 0, 0.1172, 0], ["Ba", "4a", 0.2077, 0.3252, 0.6569], ["Sn", "4a", 0.3835, 0.0018, 0.5587], ["O", "4a", 0.3818, 0.0805, 0.8071], ["F", "4a", 0.0113, 0.1416, 0.379], ["F", "4a", 0.0715, 0.4003, 0.1879], ["F", "4a", 0.1883, 0.0905, 0.8976], ["F", "4a", 0.2838, 0.1834, 0.3826], ["F", "4a", 0.3218, 0.4603, 0.0492], ["F", "4a", 0.4918, 0.1723, 0.2355]], "relaxed_in": "r²SCAN", "starting_structure": "a guess, made by putting other elements into another crystal's structure, and relaxing or resizing it with learned potentials"}, "values": {"net_doping_per_cm3": [1e+18, 1e+19, 1e+20, 1e+21], "seebeck_coefficient_microvolt_per_K": {"300 K": [720, 522, 325, 133], "600 K": [762, 564, 365, 161], "900 K": [783, 584, 386, 183]}, "seebeck_coefficient_with_scattering_by_density_of_states_microvolt_per_K": {"300 K": [667, 469, 276, 114], "600 K": [742, 544, 346, 149], "900 K": [769, 571, 372, 171]}, "seebeck_coefficient_by_axis_microvolt_per_K": {"best conducting": {"300 K": [737, 539, 342, 148], "600 K": [770, 572, 373, 167], "900 K": [784, 585, 386, 182]}, "second": {"300 K": [688, 489, 292, 97], "600 K": [738, 540, 341, 140], "900 K": [786, 588, 390, 192]}, "third": {"300 K": [699, 500, 303, 107], "600 K": [749, 551, 352, 152], "900 K": [775, 577, 378, 180]}}, "conductivity_over_relaxation_time_1e18_per_ohm_m_s": {"300 K": [0.0038, 0.038, 0.38, 3.4], "600 K": [0.0027, 0.027, 0.27, 2.4], "900 K": [0.002, 0.02, 0.19, 1.7]}, "conductivity_over_relaxation_time_by_axis_1e18_per_ohm_m_s": {"best conducting": {"300 K": [0.0071, 0.071, 0.7, 6.9], "600 K": [0.0056, 0.056, 0.55, 5.1], "900 K": [0.0041, 0.041, 0.41, 3.7]}, "second": {"300 K": [0.0024, 0.024, 0.23, 1.7], "600 K": [0.0013, 0.013, 0.13, 1.1], "900 K": [0.00088, 0.0088, 0.087, 0.77]}, "third": {"300 K": [0.0021, 0.021, 0.2, 1.6], "600 K": [0.0013, 0.013, 0.12, 1.0], "900 K": [0.00088, 0.0088, 0.086, 0.74]}}, "fermi_level_below_the_valence_band_top_eV": {"300 K": [-0.16, -0.1, -0.03, 0.04], "600 K": [-0.37, -0.25, -0.13, 0.01], "900 K": [-0.59, -0.41, -0.24, -0.04]}, "conductivity_mass_in_electron_masses": {"300 K": [7.3, 7.3, 7.4, 8.3], "600 K": [10, 10, 10, 12], "900 K": [14, 14, 15, 16]}, "seebeck_mass_in_electron_masses": {"300 K": [5.8, 5.8, 5.8, 5.2], "600 K": [4.0, 4.0, 3.9, 3.4], "900 K": [3.1, 3.1, 3.1, 2.8]}, "highest_power_factor_over_relaxation_time_1e10_W_per_m_K2_s": {"300 K": 6.6, "600 K": 6.6, "900 K": 5.9}, "doping_at_that_power_factor_per_cm3": {"300 K": 6e+20, "600 K": 7e+20, "900 K": 8e+20}, "seebeck_coefficient_at_that_power_factor_microvolt_per_K": {"300 K": 178, "600 K": 196, "900 K": 200}, "gap_of_these_bands_eV": 6.13}, "ground_state": {"method": "r²SCAN", "program": "dft", "energy_above_hull_meV_per_atom": 4, "magnetic_order": "none"}, "notes_on_the_results": {"notes": ["The holes are so heavy that they may hop rather than move in bands, which the calculation assumes.", "The bands are r²SCAN's, corrected by a fit to HSE06's own levels at 37 k-points. Near the edges the fit misses a point that is left out of it by about 5 meV, on average.", "The bands have a gap of 6.13 eV, against a gap of 4.92 eV in r²SCAN with spin–orbit coupling.", "Within 0.3 eV of their top, the valence bands have maxima at the zone-boundary point k = (0, 1, 0) (one valley) and at the zone-boundary point k = (0, 1, 0) (one valley, 0.17 eV lower). Here k is in the reciprocal axes of the conventional cell. Valleys with a barrier of under 15 meV between them count as one."]}, "run_times": {"this_property": ["r²SCAN+SOC single point with band energies, 6 runs (20 atoms, 32 k-points): from 14 s (bands at 4 k-points) to 69 s (bands at 16 k-points) on 16 vCPUs, summing to 4.5 min.", "Gaussian-process model of a hybrid's correction to the bands, 3 runs: 2 to 3 s each on 4 vCPUs (AMD EPYC), summing to 7 s.", "HSE06+SOC single point with band energies, 3 runs (20 atoms, 16 k-points, light settings): from 82 s (bands at 9 k-points) to 4.5 min (bands at 12 k-points) on 32 vCPUs, summing to 9.4 min.", "BoltzTraP2, band interpolation and Boltzmann transport (20 atoms, 28 bands, 117 irreducible k-points): 10 s on 4 vCPUs (AMD EPYC).", "BoltzTraP2, band interpolation and search for valleys (20 atoms, 28 bands, 117 irreducible k-points): 4 s on 4 vCPUs (AMD EPYC).", "Together these used 6.2 vCPU-hours."]}}